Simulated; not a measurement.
{"formula": "HfCoB4", "space_group": "Cmmm", "property": "magnetocrystalline anisotropy and orbital moments", "method": {"name": "r²SCAN with spin–orbit coupling, in the projected form, by second variation, summed by tetrahedra", "program": "dft", "known_error": "On 20 ferromagnetic metals in our tests, given their measured structures and orders, it had the measured easy direction for 16 and the anisotropy constant within a factor of two for 10, but another order can reverse its sign. r²SCAN has no unique form for spins that can tilt. On 60 random magnets with small cells, in the DFT code but with smearing, older PAW data and coarser k-meshes, the spin–orbit part in its multicollinear form, which we trust less, differed from the projected form's by a median of 21%, and had the other sign for 6. In the projected form, second variation came within 10% of self-consistent runs for 56 of the 58 of those that had both."}, "notes": ["With so heavy an element, second variation can be a third off a self-consistent result.", "The anisotropy is for 0 K, and includes the dipolar energy. We haven't tested the orbital moments against measurements.", "The remaining notes are on the crystal's structure and ground state.", "r²SCAN puts the magnetic metals Cr, Fe and Co too low in energy beside many of their compounds, so one that has been made can seem unstable, most of all where that element is among its competing phases."], "caution": "The crystal's structure or ground state is in some doubt; see the notes after the results.", "values": {"anisotropy_constant_MJ_per_m3": 0.17, "anisotropy_energy_meV_per_magnetic_atom": 0.054, "easy_axis": "b", "hard_axis": "a", "direction_is_clear_of_the_k_point_error": true, "orbital_moments_μB": {"spins along b": {"Co": 0.029}, "spins along c": {"Co": 0.019}}}, "structure": {"cell": {"a": 7.095, "b": 9.037, "c": 3.209}, "sites": [["Hf", "4i", 0, 0.1985, 0], ["Co", "4g", 0.3201, 0, 0], ["B", "4h", 0.1213, 0, 0.5], ["B", "4j", 0, 0.4068, 0.5], ["B", "8q", 0.225, 0.3419, 0.5]], "relaxed_in": "r²SCAN", "starting_structure": "a calculated one, made by putting other elements into a structure from the Materials Project or the Crystallography Open Database and relaxing it with the learned potential PET-OMat"}, "ground_state": {"method": "r²SCAN", "program": "dft", "energy_above_hull_meV_per_atom": 24, "magnetic_order": "antiferromagnetic", "kind_of_order_is_decided_in_this_method": false}, "notes_on_the_results": {"notes": ["In the calculated order, spins are opposed in all of the Co–Co pairs at 2.55 Å and in all at 3.21 Å. The real crystal's pattern can be another.", "Spin–orbit coupling is added to the collinear state by second variation. In r²SCAN the spin moments within atomic spheres are Co ±0.48 μB.", "The easiest direction is b. Spins along c cost 0.054 meV per magnetic atom more, and along a, the hardest, 0.080. The barrier between the first two is K = 0.168 MJ/m³, to within about 0.018 from the k-points and how they are summed.", "In meV per magnetic atom, the energy along c less that along b is made of +0.042 from spin–orbit coupling in second variation with smearing, +0.011 from removing the smearing and +0.001 from the dipolar fields between the atoms (without a sample's shape). Half the change in each element's spin–orbit energy is Hf +0.002, Co +0.040, B +0.000. That splits what two elements cause together equally between them, and would add up to the first part if second order were exact.", "Orbital moments are means over a site's atoms, projected on orthogonalised (Löwdin) atomic orbitals, in second variation, and positive where parallel to the atom's spin.", "The dipolar part is summed over the spin density of the run without spin–orbit coupling. It leaves out each atom's field on itself, taking an atom to be all the points that lie nearest to it.", "In its projected form, r²SCAN sees the spin density only along the direction that is being tested, so a tilt of the spins away from that direction has no exchange field.", "The finest k-mesh has 1,728 points. The directions' energies are summed on it by tetrahedra, which have no smearing but converge more slowly with the k-mesh. The density, the spin and orbital moments and the elements' shares have a Gaussian smearing of 0.1 eV. The PAW data and the cutoff, of 561 eV, are the defaults of the DFT code.", "The remaining notes are on the crystal's structure and ground state.", "The magnetic order is undecided, since the lowest states are too close to rank with confidence. DFT often gives a metal weak moments that the real one lacks, so this one's may not be real."]}, "run_times": {"this_property": ["r²SCAN single point (24 atoms, 216 k-points, spin-polarised): 75 s on 8 vCPUs (Intel Xeon).", "NumPy and SciPy, dipolar sum over the spin density: 16 s on 8 vCPUs (Intel Xeon).", "r²SCAN single point with force-theorem magnetic anisotropy, continued from the converged state (24 atoms, 216 k-points, 1,728-point k-mesh for the non-self-consistent bands, spin-polarised): 12 min on 8 vCPUs (Intel Xeon).", "Together these used 1.7 vCPU-hours."]}}